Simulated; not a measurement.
{"material": "amorphous Al₆₁Si₃₉ oxynitride with 22% N", "family": "silicate glasses and oxynitrides", "design": {"base": "Si", "second": "Al", "second_percent": 61, "third": null, "third_percent": 0, "fourth": null, "fourth_percent": 0, "nitrogen": 22}, "nominal_atomic_percent": {"Al": 24.14, "N": 13.29, "O": 47.13, "Si": 15.43}, "method": "One cell of this glass, which learned potentials quenched from the melt and DFT then relaxed. One cell's values scatter about the glass's. Springs kept the hot anions from pairing. So fast a quench leaves more disorder than a real glass has, and the composition may really crystallise or unmix. VASP then calculated the cells in r²SCAN+rVV10 at one k-point, without spin. A cell counts as relaxed if no force is over 0.15 eV/Å. A learned potential proposes how the ions follow a strain or a field, and directions in which it slides are pinned. That can leave one cell's modulus a fifth too high. The moduli are Voigt's averages, an upper bound. Neighbours are counted within 1.32 times the cation's usual distance to its three nearest anions, and their means are over the cations. The mean bond length averages each kind of bond's median. The formation energy is from the elements' crystals and molecules, whose runs had their own cutoff and k-meshes, with no correction. The electrons' responses are plain r²SCAN's. The spectrum is of independent electrons on a finer mesh, with the empty bands raised by HSE06's shift. Tauc's line is fitted where α is 30,000 to 200,000 per cm, and no gap is given where it ends well below the cells' lowest transitions. The index is at 633 nm, from ε∞ in a finite field, with that spectrum's dispersion.", "check_against_measurements": {"summary": "Against measurements on dense films and bulk glasses of oxides and oxynitrides, this method's mean error, and its root-mean-square error in a change, were: density 1% low and 5% (45 cases); Young's modulus 18% low and 21% (29 cases); index 1% high and 3% (34 cases); dielectric constant κ 3% low and 37% (76 cases); Tauc gap 13% low and 23% (31 cases, and 1 with no value). Over amorphous materials of all sorts, they were 1% high and 2% for 50 bond lengths, and 1% high and 13% for 53 coordination numbers. No formation energy or thermal conductivity was compared.", "properties": {"density": {"bar": "met", "least_change_taken_as_resolved": "12%"}, "Young's modulus": {"bar": "missed, with an error in a change of 21% (23% among films), against a bar of 11% and 64% for predicting no change", "least_change_taken_as_resolved": "26%"}, "refractive index": {"bar": "missed, with an error in a change of 4.1% among films, against a bar of 3.5% and 19% for predicting no change", "least_change_taken_as_resolved": "7%"}, "dielectric constant κ": {"bar": "missed, with an error in a change of 37% (45% among films), against a bar of 15% and 90% for predicting no change", "least_change_taken_as_resolved": "45%"}, "Tauc gap": {"bar": "missed, with an error in a change of 23%, against a bar of 9% and 39% for predicting no change", "least_change_taken_as_resolved": "26%"}, "mean bond length": {"bar": "missed, with an error in a change of 2.7% among films, against a bar of 2% and 22% for predicting no change", "least_change_taken_as_resolved": "4%"}, "mean coordination number": {"bar": "missed, with an error in a change of 13% (15% among films), against a bar of 10% and 69% for predicting no change", "least_change_taken_as_resolved": "17%"}}}, "atoms_in_the_cell": {"Al": 25, "N": 13, "O": 48, "Si": 15}, "density_g_per_cm3": 2.841, "youngs_modulus_gpa": 111.226, "mean_coordination": 4.15, "mean_bond_length_angstrom": 1.768, "formation_energy_ev_per_atom": -2.626, "static_dielectric_constant": 7.62, "refractive_index": 1.699, "tauc_gap_ev": 5.161, "bulk_modulus_gpa": 65.056, "shear_modulus_gpa": 45.77, "electronic_dielectric_constant": 2.833, "hse06_gap_between_levels_at_gamma_ev": 4.456, "failures": [], "structure_from_the_learned_potential": {"cubic_cell_side_angstrom": 10.636, "positions_angstrom": {"Al": [[3.271, 9.513, 9.994], [7.991, 1.111, 4.2], [3.97, 3.224, 6.825], [4.033, 0.418, 5.952], [1.48, 3.113, 8.915], [0.558, 6.869, 5.002], [6.574, 4.748, 3.127], [4.529, 7.324, 9.364], [5.659, 2.703, 4.404], [9.896, 1.09, 9.298], [5.749, 5.398, 6.198], [7.54, 6.159, 8.442], [2.491, 0.888, 1.461], [8.576, 10.461, 7.07], [7.167, 2.761, 7.049], [10.264, 0.475, 2.317], [6.023, 2.326, 1.11], [7.196, 0.649, 9.931], [5.736, 4.321, 9.224], [8.884, 9.093, 9.31], [3.428, 3.67, 0.872], [8.834, 5.208, 5.373], [0.432, 3.088, 0.86], [9.94, 2.861, 7.09], [4.215, 1.79, 9.375]], "N": [[4.911, 3.218, 10.471], [9.98, 2.961, 9.957], [7.85, 9.076, 5.972], [6.615, 10.556, 3.842], [6.176, 3.024, 2.71], [10.386, 9.305, 2.026], [4.728, 9.062, 8.932], [1.067, 10.32, 6.218], [1.324, 8.272, 4.167], [5.648, 3.91, 7.392], [5.753, 1.15, 8.628], [7.394, 9.902, 8.544], [7.373, 6.149, 6.522]], "O": [[1.788, 9.598, 9.038], [0.37, 2.336, 5.829], [0.862, 1.431, 8.468], [1.621, 6.261, 6.381], [5.506, 10.096, 6.386], [9.423, 6.776, 2.257], [8.316, 4.651, 0.994], [6.223, 6.34, 2.561], [3.364, 0.624, 10.487], [8.692, 7.512, 8.127], [8.64, 3.851, 6.49], [8.9, 0.159, 10.395], [9.075, 7.933, 10.578], [4.429, 2.067, 5.53], [3.405, 5.364, 1.104], [4.329, 6.336, 6.141], [7.05, 2.086, 5.4], [0.158, 4.996, 5.033], [7.447, 2.398, 10.59], [0.612, 4.079, 7.612], [9.924, 10.11, 8.205], [8.85, 1.364, 2.746], [5.814, 4.487, 4.722], [9.218, 0.575, 5.466], [5.902, 6.173, 9.25], [6.313, 0.477, 1.006], [0.74, 1.382, 1.219], [2.799, 8.441, 6.497], [8.671, 1.733, 7.802], [3.304, 10.193, 4.663], [1.523, 7.301, 1.677], [1.884, 3.509, 10.568], [3.235, 6.553, 8.464], [3.269, 2.342, 1.991], [8.398, 4.889, 3.632], [5.357, 8.914, 2.081], [3.164, 2.921, 8.366], [3.762, 7.165, 2.901], [3.172, 0.554, 7.48], [9.529, 6.963, 5.571], [7.83, 9.015, 1.948], [2.715, 3.997, 5.902], [2.366, 9.819, 1.899], [0.672, 0.633, 3.753], [7.7, 4.485, 9.145], [10.617, 4.288, 2.047], [3.593, 7.819, 0.204], [5.76, 8.057, 4.526]], "Si": [[6.569, 9.976, 2.214], [6.44, 9.412, 5.103], [5.313, 7.584, 3.02], [3.058, 6.86, 1.462], [1.644, 0.002, 7.82], [2.111, 9.298, 5.27], [8.294, 7.583, 6.49], [1.295, 4.591, 6.168], [5.762, 10.11, 8.159], [8.485, 3.624, 10.352], [9.297, 5.17, 2.214], [1.267, 8.733, 2.463], [9.193, 8.254, 1.514], [3.092, 6.924, 6.924], [0.23, 0.822, 5.256]]}}, "structure_relaxed_by_dft": {"cubic_cell_side_angstrom": 10.614, "positions_angstrom": {"Al": [[3.261, 9.492, 9.991], [7.967, 1.141, 4.174], [3.956, 3.195, 6.815], [4.029, 0.404, 5.936], [1.468, 3.124, 8.911], [0.555, 6.835, 4.975], [6.557, 4.736, 3.118], [4.508, 7.302, 9.351], [5.628, 2.705, 4.391], [9.889, 1.086, 9.285], [5.727, 5.389, 6.185], [7.524, 6.153, 8.421], [2.486, 0.877, 1.464], [8.569, 10.453, 7.052], [7.146, 2.755, 7.035], [10.246, 0.474, 2.3], [6.036, 2.322, 1.105], [7.189, 0.643, 9.905], [5.716, 4.315, 9.21], [8.883, 9.072, 9.289], [3.429, 3.66, 0.896], [8.815, 5.197, 5.365], [0.443, 3.078, 0.871], [9.914, 2.864, 7.084], [4.206, 1.787, 9.364]], "N": [[4.908, 3.208, 10.464], [9.983, 2.967, 9.929], [7.852, 9.071, 5.946], [6.601, 10.54, 3.823], [6.178, 3.011, 2.708], [10.361, 9.287, 2.02], [4.711, 9.037, 8.915], [1.057, 10.318, 6.2], [1.313, 8.249, 4.159], [5.631, 3.898, 7.381], [5.746, 1.149, 8.612], [7.388, 9.874, 8.517], [7.353, 6.145, 6.504]], "O": [[1.778, 9.589, 9.038], [0.373, 2.36, 5.813], [0.867, 1.441, 8.451], [1.618, 6.221, 6.349], [5.508, 10.078, 6.371], [9.409, 6.763, 2.27], [8.309, 4.645, 0.99], [6.205, 6.323, 2.534], [3.366, 0.625, 10.474], [8.681, 7.501, 8.106], [8.613, 3.843, 6.476], [8.888, 0.155, 10.376], [9.059, 7.905, 10.554], [4.414, 2.051, 5.512], [3.413, 5.355, 1.098], [4.326, 6.351, 6.149], [7.021, 2.085, 5.387], [0.148, 4.971, 5.003], [7.444, 2.396, 10.551], [0.611, 4.074, 7.596], [9.92, 10.097, 8.186], [8.84, 1.372, 2.724], [5.789, 4.486, 4.711], [9.196, 0.605, 5.447], [5.889, 6.162, 9.226], [6.31, 0.475, 0.997], [0.74, 1.365, 1.193], [2.748, 8.421, 6.514], [8.655, 1.732, 7.794], [3.306, 10.142, 4.656], [1.504, 7.269, 1.679], [1.891, 3.503, 10.563], [3.205, 6.52, 8.467], [3.244, 2.334, 2.012], [8.368, 4.879, 3.627], [5.329, 8.898, 2.069], [3.154, 2.917, 8.362], [3.742, 7.146, 2.91], [3.169, 0.549, 7.461], [9.511, 6.944, 5.549], [7.797, 8.977, 1.935], [2.722, 3.976, 5.877], [2.366, 9.787, 1.893], [0.68, 0.646, 3.731], [7.695, 4.488, 9.12], [10.602, 4.268, 2.064], [3.577, 7.804, 0.21], [5.758, 8.038, 4.511]], "Si": [[6.549, 9.953, 2.204], [6.439, 9.397, 5.084], [5.295, 7.565, 3.009], [3.043, 6.844, 1.463], [1.635, 0.006, 7.807], [2.094, 9.271, 5.263], [8.281, 7.574, 6.466], [1.289, 4.548, 6.132], [5.752, 10.084, 8.15], [8.484, 3.625, 10.32], [9.28, 5.156, 2.221], [1.259, 8.709, 2.464], [9.174, 8.232, 1.515], [3.064, 6.903, 6.923], [0.234, 0.843, 5.233]]}}, "run_times": ["melt and quench on the learned potential PET-MAD-S 1.6 (with VASP's single points, to correct its pressure), 6 runs (96 to 101 atoms): 5,021 to 6,808 s each on 4 vCPUs (AMD EPYC).", "r²SCAN+rVV10 relaxation in VASP, 6 runs (96 to 101 atoms): 183 to 346 s each on 16 vCPUs (AMD EPYC, Intel Xeon).", "r²SCAN response to a field in VASP, 4 runs (96 to 101 atoms): 416 to 897 s each on 16 vCPUs (AMD EPYC, Intel Xeon).", "r²SCAN+rVV10 force constants in VASP, 4 runs (96 to 101 atoms): 334 to 835 s each on 16 vCPUs (AMD EPYC, Intel Xeon).", "r²SCAN+rVV10 elastic constants in VASP, 6 runs (96 to 101 atoms): 566 to 791 s each on 16 vCPUs (AMD EPYC, Intel Xeon).", "HSE06 levels in VASP, 4 runs (96 to 101 atoms): 95 to 141 s each on 16 vCPUs (AMD EPYC).", "r²SCAN optical spectrum in VASP, 4 runs (96 to 101 atoms): 272 to 691 s each on 16 vCPUs (AMD EPYC, Intel Xeon)."]}